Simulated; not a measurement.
{"formula": "Cs2Tl3Pb", "space_group": "C2/c", "property": "Bader charges", "method": {"name": "r²SCAN, with Bader's analysis of the density", "program": "our DFT code", "known_error": "In our tests on over 100 crystals, our DFT code's and VASP's mean charges of an element differed by 0.01 e in the median, and by about 0.3 e at most, in perchlorates, where our DFT code's match a calculation with all the electrons."}, "notes": ["A Bader charge is not an oxidation state: in a salt it's usually smaller, and in an alloy it also counts how the atoms share the space.", "Our own script averages the atoms' charges, and gives any maximum of the density on a bond between two like atoms of a non-metal or metalloid to those atoms.", "Electrons between the atoms, as in an electride, count as an atom's unless the density has a maximum there.", "The values leave out spin–orbit coupling."], "caution": "The crystal's structure or ground state is in some doubt; see the notes after the results.", "structure": {"cell": {"a": 15.506, "b": 8.398, "c": 8.442, "beta": 105.79}, "sites": [["Cs", "8f", 0.1597, 0.0016, 0.08], ["Tl", "4e", 0, 0.2996, 0.25], ["Tl", "8f", 0.1184, 0.5003, 0.0592], ["Pb", "4e", 0, 0.6937, 0.25]], "relaxed_in": "r²SCAN", "starting_structure": "a calculated one from the Alexandria database"}, "values": {"mean_charges_e": {"Cs": 0.69, "Tl": -0.32, "Pb": -0.44}, "mean_basin_volumes_Å3": {"Cs": 44.8, "Tl": 43.3, "Pb": 44.8}}, "ground_state": {"method": "r²SCAN", "program": "our DFT code", "energy_above_hull_meV_per_atom": 29, "magnetic_order": "none"}, "notes_on_the_results": {"notes": ["The remaining notes are on the crystal's structure and ground state.", "Spin–orbit coupling takes the ground state's density of states at the Fermi level from 0.35 to 0.58 per eV per atom. So large a change may come from a sharp peak, and is then unreliable."]}, "run_times": {"this_property": ["Our DFT code, r²SCAN single point with Bader charges (12 atoms, 180 k-points): 29 s on 16 vCPUs (Intel Xeon)."]}}